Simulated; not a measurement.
{"fragment": "CF3CO", "formula": "C2OF3", "covered_by": "N*, 4 in the cell, or 3.9 a nm²", "face": "Ir(111)", "about": "Part of a network of reactions for the thermal atomic layer deposition of Ir on itself. The slab was cut from the crystal at rev-vdW-DF2's lattice (a = 3.859 Å), and is 11.1 Å thick, with its lowest 67% of atoms held. In rev-vdW-DF2's tests of this slab with Cl, CO and an adatom, a finer k-mesh than the energies' moved an energy of adsorption by up to 0.02 eV (1.0%), a wider cell (where the site was the same) by 0.05 eV (2.3%), and more held layers by 0.06 eV (2.9%), where the percentages are of those energies' mean size.", "method": "Plane-wave PAW DFT in our DFT code. rev-vdW-DF2 made the structures and vibrations, from starts that learned potentials proposed, and r²SCAN+rVV10, optB88-vdW and RPBE are single points on those structures. optB88-vdW is close kin to rev-vdW-DF2, so their agreement shows little. RPBE has no dispersion, so it binds large fragments too weakly, to the slab and to each other. A star marks what is adsorbed. Energies are electronic, with no zero-point energy unless they say so. PET-MAD ran with D3 dispersion. The slab is Ir96, with its lowest 64 atoms held, in a cell of 1.03 nm² by 27.5 Å, with a dipole correction. Its k-mesh is 2×2 shifted for structures and 3×3 shifted for energies, which are extrapolated from a Gaussian smearing of 0.2 eV. Each energy had a search for lower electronic states. rev-vdW-DF2's also tested for a magnet, and the other methods have spin only where it found one. In a bond or a structure the slab's atoms are marked (s) and the layer's (l), and z is from the slab's highest atom under the layer alone. Atoms count as bonded within 1.22 times the sum of their covalent radii plus 0.1 Å, and hollows of different stacking aren't told apart. Wavenumbers are with the slab held still, so by the reduced mass the stretch of a bond to one of its atoms is too low, by up to about half where that atom is much the lighter. The layer is held still too, so the stretch of a heavy atom's bond to one of its light atoms can be several times too low. The layer's copies are spectators, and whatever the equation names is added to them. Every structure has that same count, which stay whole on the slab but are arranged anew, and its energy is taken against the layer alone, as its own search arranged it, which needn't be the lowest way. What is added can squeeze the spectators into the rest of a small cell, which can cost more than on a wide face at this coverage. Only a metal atom that is added, bare or in a complex, may bond to spectators, and not if one of its ligands is their like. Any other bond to one counts as another species, and so as another step. Whether such a layer would form, or last at a process's temperature, isn't tested here.", "the_layer_alone_in_rev-vdW-DF2": {"copies_by_their_bonds": {"N to 3 Ir": 4}}, "known_errors": ["Against 9 binding energies of H, O and small molecules on Ru, Rh and Ir, derived from measurements, the mean absolute error was 0.33 eV (29% of the mean size) in rev-vdW-DF2, 0.49 (43%) in r²SCAN+rVV10, 0.33 (29%) in optB88-vdW and 0.29 (25%) in RPBE. In rev-vdW-DF2, all of them were too strong. RPBE's error is mostly that of NH₃ and two alkanes, which it binds too weakly or not at all. In rev-vdW-DF2, 7 differences between them of over 0.2 eV (0.61 on average) were 25% off, and 100% had the right sign. So rev-vdW-DF2 missed our pass mark (0.2 eV and 25%, with differences under 50% off and 85% right in sign). Trends between faces are barely tested. No measured case had a halogen, a precursor or a large ligand, or was on Mo or a compound.", "That check is of clean faces. Among spectators only two values were checked, water's binding among O on Ru and CO's barrier to burning among O on Rh (with 0.44 of a layer, against the measured 0.5), and the mean absolute error was 0.18 eV (20% of the mean size) in rev-vdW-DF2, 0.33 (37%) in r²SCAN+rVV10, 0.18 (21%) in optB88-vdW and 0.27 (30%) in RPBE. These are too few for a pass.", "A lower arrangement may exist. A fragment that is no step's reactant has seldom had such a start.", "Of 161 random states and tops on covered faces, a search twice as long from another seed found one lower by over 0.1 eV for 29 (18%), by 1.12 eV at most, and only a higher one for 25. It found one for 1 of the 2 that had none.", "In 14 random cases with no spin in the narrower cells, VASP's r²SCAN+rVV10 gave the saddles' heights over their two ends within 0.008 eV of this program's on average (1.0% of their mean size), and 0.04 eV at worst."], "search": "The learned potential PET-MAD relaxed 72 starts, and then 32 changes to the lowest. Some were set aside, as it bonded to a spectator (5 starts); it broke up (1 start). Another learned potential relaxed the lowest again. DFT relaxed 5 of the proposed structures.", "reaction": "H2O(g) + 2 CH4(g) + 3 HF(g) → CF3CO* + 6.5 H2(g)", "its_energy_eV": {"covered": {"rev-vdW-DF2": 3.98, "r²SCAN+rVV10": 4.08, "optB88-vdW": 3.82, "RPBE": 5.37, "range": "1.55 eV, 36% of their mean size (0.26 eV without RPBE)", "signs": "agree"}, "clean": {"rev-vdW-DF2": 3.64, "r²SCAN+rVV10": 3.71, "optB88-vdW": 3.49, "RPBE": 4.97}}, "rise_from_the_clean_face_eV": {"rev-vdW-DF2": 0.34, "r²SCAN+rVV10": 0.36, "optB88-vdW": 0.33, "RPBE": 0.39, "range": "0.06 eV, 17% of their mean size (0.03 eV without RPBE)", "signs": "agree"}, "in_rev-vdW-DF2": {"bonded": "O to 1 Ir; C to 1 Ir", "bonded_on_the_clean_face": "O to 1 Ir; C to 1 Ir", "bonds_to_the_slab_Å": {"O1–Ir(s)": [2.17], "C2–Ir(s)": [1.97]}, "own_bonds_Å": {"O1–C2": 1.26, "C2–C3": 1.55, "C3–F4": 1.34, "C3–F5": 1.35, "C3–F6": 1.34}, "bader_charge_e": -0.33, "bader_charges_e": {"O1": -1.0, "C2": 0.72, "C3": 1.81, "F4": -0.61, "F5": -0.61, "F6": -0.63}, "work_function_eV": {"the_layer_alone": 5.93, "with_it": 6.08}, "wavenumbers_cm-1": "23 29 67 144 159 247 255 415 443 480 549 621 709 910 1086 1135 1177 1409", "to_the_nearest_spectators_Å": ["O1–N(l) 3.25", "F5–N(l) 3.58", "F6–N(l) 3.62"], "structure_Å": "O1 0.00 0.00 2.02; C2 1.25 0.01 1.90; C3 2.05 -0.05 3.23; F4 1.35 0.47 4.24; F5 2.31 -1.35 3.50; F6 3.22 0.60 3.13; Ir(s) -0.65 0.00 -0.05; Ir(s) 2.04 0.02 0.09; N(l) -0.69 3.05 1.13; N(l) 3.30 -3.85 1.13; N(l) 4.76 3.17 1.09"}, "run_times": ["a search for a fragment's layers with the learned potential PET-MAD (116 atoms): 1,474 s on 16 vCPUs (AMD EPYC).", "anneals by molecular dynamics, and relaxations with a learned potential, and not DFT (100 atoms): 90 s on one shared H100.", "relaxations with a learned potential, and not DFT, 2 runs (100 to 106 atoms): 1 to 2 s each on one shared H100.", "rev-vdW-DF2 relaxation of a slab in our DFT code, 9 runs (100 to 106 atoms): 60 to 424 s each on 16 vCPUs (AMD EPYC, Intel Xeon).", "rev-vdW-DF2 single point on a slab in our DFT code, with a search for lower electronic states, 4 runs (100 to 106 atoms): 98 to 1,002 s each on 16 vCPUs (AMD EPYC, Intel Xeon).", "a search for a fragment's poses with the learned potential PET-MAD (102 atoms): 663 s on 16 vCPUs (Intel Xeon).", "a search for a fragment's poses among spectators with the learned potential PET-MAD (106 atoms): 506 s on 16 vCPUs (Intel Xeon).", "r²SCAN+rVV10 single point on a slab in our DFT code, with a search for lower electronic states, 2 runs (100 to 106 atoms): 194 to 715 s each on 16 vCPUs (AMD EPYC, Intel Xeon).", "optB88-vdW single point on a slab in our DFT code, with a search for lower electronic states, 2 runs (100 to 106 atoms): 56 to 134 s each on 16 vCPUs (AMD EPYC).", "RPBE single point on a slab in our DFT code, with a search for lower electronic states, 2 runs (100 to 106 atoms): 57 to 61 s each on 16 vCPUs (AMD EPYC).", "rev-vdW-DF2 force constants of an adsorbate by finite differences in our DFT code (106 atoms): 1,217 s on 16 vCPUs (AMD EPYC)."]}